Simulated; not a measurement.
{"formula": "Sc3NbN4", "space_group": "Cmmm", "property": "relaxed structure and formation energy", "method": {"name": "r²SCAN", "program": "dft", "known_error": "On compounds other than oxides and halides in our tests, it missed measured formation enthalpies by 0.06 eV per atom and volumes by 1.6% on average. Its competing phases and elements may have used any of our builds. Put on one zero, their energies agreed within 0.13 meV per atom in nine of ten, but about one magnetic run in fifty ended in another state."}, "notes": ["A learned potential took the relaxation's first steps, and DFT finished it. No distortion of lower symmetry was looked for, except any that an order of spins or orbitals brings, so the crystal may be unstable against one.", "The hull is built from a list of measured and predicted phases of these elements, in the same method. Most of those were relaxed by a learned potential and then loosely by DFT, which in a few left the potential's cell as it was.", "In our tests the cohesive energies of 22 transition metals missed by 0.4 eV per atom on average, and a compound carries its elements' errors in proportion.", "The states at the Fermi level are averaged over about 0.1 eV.", "A label such as Sc1 counts that element's sites, in the structure's order.", "The formation energy is relative to hcp Sc (ferromagnetic in r²SCAN, unlike the real metal; the moments lower that metal by about 40 meV per Sc atom), bcc Nb and N₂ molecules.", "Our list of phases has no other structure of this formula, so none was compared."], "structure": {"cell": {"a": 6.331, "b": 8.904, "c": 3.139}, "sites": [["Sc", "2a", 0, 0, 0], ["Sc", "4f", 0.25, 0.25, 0.5], ["Nb", "2b", 0.5, 0, 0], ["N", "4h", 0.2539, 0, 0.5], ["N", "4i", 0, 0.2543, 0]], "relaxed_in": "r²SCAN", "before_relaxation": {"source": "a calculated one from the Alexandria database", "space_group": "Cmmm", "cell": {"a": 6.367, "b": 8.954, "c": 3.156}, "sites": [["Sc", "2a", 0, 0, 0], ["Sc", "4f", 0.25, 0.25, 0.5], ["Nb", "2b", 0.5, 0, 0], ["N", "4h", 0.2526, 0, 0.5], ["N", "4i", 0, 0.2535, 0]]}}, "values": {"formation_energy_eV_per_atom": -1.98, "energy_above_hull_meV_per_atom": 47, "cohesive_energy_eV_per_atom": 6.69, "band_gap_eV": 0.0, "states_at_fermi_level_per_eV_per_atom": 0.23, "unenhanced_sommerfeld_coefficient_mJ_per_K2_per_mol_of_atoms": 0.55, "density_g_per_cm3": 5.33, "volume_Å3_per_atom": 11.06, "magnetic_order": "none", "dimensions_of_bonding": 3, "is_polar": false, "nearest_neighbours_Å": {"Nb–N": 2.19, "Sc–N": 2.23}, "neighbours": {"Sc1": "6 N (4 at 2.25 and 2 at 2.26 Å), 10 Sc (2 at 3.14 and 8 at 3.15 Å) and 2 Nb at 3.17 Å [ScN₆ octahedron]", "Sc2": "6 N at 2.23 Å, 8 Sc (2 at 3.14, 4 at 3.15 and 2 at 3.17 Å) and 4 Nb at 3.15 Å [ScN₆ octahedron]", "Nb": "6 N (2 at 2.19 and 4 at 2.21 Å), 2 Nb at 3.14 Å and 10 Sc (8 at 3.15 and 2 at 3.17 Å) [NbN₆ octahedron]", "N1": "2 Nb at 2.21 Å and 4 Sc (2 at 2.23 and 2 at 2.25 Å)", "N2": "1 Nb at 2.19 Å and 5 Sc (4 at 2.23 and 1 at 2.26 Å)"}, "lowest_mixture_of_other_formulas": [{"formula": "ScN", "space_group": "Fm-3m", "share_of_atoms": 0.5, "formation_energy_eV_per_atom": -2.18, "structure_is_from": "the Materials Project"}, {"formula": "ScNbN2", "space_group": "P6_3/mmc", "share_of_atoms": 0.5, "formation_energy_eV_per_atom": -1.874, "structure_is_by_analogy": true}], "energy_above_that_mixture_meV_per_atom": 47}, "notes_on_the_results": {"notes": ["Through its 6 N, Sc1 shares edges with 10 Sc and 2 Nb, and corners with 6 Nb. Through its 6 N, Sc2 shares edges with 8 Sc and 4 Nb, and corners with 6 Sc (Sc–N–Sc 178 to 179°). Through its 6 N, Nb shares edges with 10 Sc and 2 Nb, and corners with 6 Sc.", "No lower state came from starting with parallel or opposed spins."]}, "run_times": {"relaxation_and_ground_state": ["The learned potential PET-MAD, first guess at the structure, which DFT may not use (8 atoms): 10 s on 4 vCPUs (Intel Xeon).", "r²SCAN single point, 9 runs: from 8 s (8 atoms, 336 k-points, light settings) to 21 s (16 atoms, 168 k-points, spin-polarised, light settings) on 4 vCPUs (AMD EPYC), summing to 1.8 min.", "r²SCAN single point, 3 runs (16 atoms, spin-polarised, light settings): from 7 s (192 k-points) to 13 s (216 k-points) on 16 vCPUs (AMD EPYC), summing to 28 s.", "r²SCAN relaxation, 2 runs (8 atoms): 8 s (432 k-points, 5 steps) and 10 s (960 k-points, 4 steps) on 16 vCPUs (AMD EPYC).", "r²SCAN single point with band energies (8 atoms, 540 k-points, bands at 403 k-points): 12 s on 16 vCPUs (AMD EPYC).", "Together these used 23 vCPU-minutes."]}}